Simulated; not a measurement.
{"formula": "CaMgAg4Zn2", "space_group": "R-3m", "property": "plasma frequency and Fermi velocity", "method": {"name": "r²SCAN", "program": "The DFT code and BoltzTraP2 26.3.1", "known_error": "In our tests on 28 metals, its plasma frequencies missed the measured ones by 13% in the median and were mostly too high, most of all in the magnets Fe and FeSn, at 1.7 and 2.6 times the measured."}, "notes": ["BoltzTraP2 interpolated the bands from 396 irreducible k-points. The sums over the Fermi surface are at 300 K, without spin–orbit coupling. The plasma frequency is Drude's, unscreened. All electrons are taken to have one mean free path λ, which isn't calculated. Correlations that make electrons heavier are left out."], "structure": {"cell": {"a": 4.556, "c": 24.91}, "sites": [["Ca", "3a", 0, 0, 0], ["Mg", "3b", 0, 0, 0.5], ["Ag", "6c", 0, 0, 0.1264], ["Ag", "6c", 0, 0, 0.3945], ["Zn", "6c", 0, 0, 0.2441]], "relaxed_in": "r²SCAN", "starting_structure": "a calculated one from the Alexandria database"}, "values": {"plasma_frequency_eV": 6.79, "rms_fermi_velocity_1e5_m_per_s": 10.4, "resistivity_times_mean_free_path_1e-16_ohm_m2": 11.6, "lowest_plasma_frequency_eV": 5.89, "highest_plasma_frequency_eV": 7.2, "resistivity_times_mean_free_path_along_best_axis_1e-16_ohm_m2": 10.4, "resistivity_times_mean_free_path_along_worst_axis_1e-16_ohm_m2": 14.7}, "ground_state": {"method": "r²SCAN", "program": "dft", "energy_above_hull_meV_per_atom": 82, "magnetic_order": "none"}, "notes_on_the_results": {"notes": ["The plasma frequency is 7.20 eV in the ab plane and 5.89 along c, with a root mean square of 6.79. On their own k-mesh, these sums have 0.30 states per eV and atom at the Fermi level.", "The resistivity times λ is 10.4 × 10⁻¹⁶ Ω m² in the ab plane and 14.7 along c, with a harmonic mean of 11.6."]}, "run_times": {"this_property": ["r²SCAN single point with band energies (8 atoms, 338 k-points, bands at 58 k-points): 16 s on 4 vCPUs (AMD EPYC).", "r²SCAN single point with band energies, 4 runs (8 atoms, 338 k-points): from 12 s (bands at 169 k-points) to 15 s (bands at 320 k-points) on 16 vCPUs (AMD EPYC), summing to 57 s.", "BoltzTraP2, band interpolation and Boltzmann transport, 3 runs (8 atoms, 5 bands): from 9 s (169 irreducible k-points) to 14 s (58 irreducible k-points) on 4 vCPUs (AMD EPYC), summing to 34 s.", "Together these used 19 vCPU-minutes."]}}